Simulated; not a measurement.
{"material": "amorphous Si oxynitride with 59% N", "nominal_atomic_percent": {"N": 35.81, "O": 24.89, "Si": 39.3}, "how_its_cells_were_made": "The learned potential PET-MAD-S 1.6 cooled 6 melts of about 100 atoms (starting temperature 3600 to 4300 K) at 80 to 95 K/ps, with its pressure corrected to DFT's, to 45% of their starting temperature, and then to 300 K in a few ps. VASP, in r²SCAN+rVV10 without spin, then relaxed each glass's atoms and volume at 0 K. Springs kept the hot anions from pairing. So fast a quench leaves more disorder than a real glass has, and the composition may really crystallise or unmix.", "cells": 6, "density": {"method": "The volume that VASP's r²SCAN+rVV10 gave after the learned potential's quench.", "known_error": "It was 4% from the measured density (root mean square) in 45 oxide glasses and dense films.", "g_per_cm3": 2.79}, "thermal_conductivity": {"method": "Calculated by the harmonic theory of Allen and Feldman, in r²SCAN+rVV10 without spin, by our plane-wave PAW DFT code. That relaxed each cell's atoms again at its volume, to 0.003 eV/Å, and found its force constants by perturbation theory, at 500 eV and Γ. They were interpolated to 4×4×4 wavevectors, with the long-ranged forces of the Born charges. A mode's diffusivity sums its couplings to the others by the heat flux, and we gave that sum's delta function a Gaussian's standard deviation of 1.7 to 1.8 meV, which is four spacings of the lower half of the modes. The modes have Bose–Einstein statistics, and the structure is frozen at every temperature. Anharmonicity, the long free paths of sound waves, any electrons' heat and a film's interfaces are left out.", "known_error": "It usually reads low, and it failed its check on films. For about 55 bulk oxide glasses at room temperature, it gave a median 0.8 of the measured value, and 0.65 to 1.1 for eight in ten. About a quarter of those were measured as diffusivities, which we multiplied by our own heat capacities. For 19 oxide and nitride films the median was 0.8 too, but that range was 0.5 to 1.6, and it predicted the changes between one laboratory's films no better than assuming none. In–Zn and In–Ga–Zn oxides read 0.45 to 0.75, and no oxide of Hf or Zr could be checked. Other temperatures are nearly unchecked, and the cold values can be much lower still, as Si₃N₄'s was at 100 K.", "numerical_tests": "In tests on three to fourteen oxide cells each, other k-points, a higher cutoff or HSE06 moved the value at 300 K by under 2%. Twice the atoms moved Al₂O₃'s by 2%, and SiO₂'s by −1 ± 8%. VASP's force constants, with our own sum, agreed within 3% in two cells.", "cautions": ["Some of these results are doubtful; see the notes after them."], "at_300_k_w_per_m_k": 1.19, "its_standard_error_over_the_cells": 0.05, "by_cell_at_300_k_w_per_m_k": {"1": 1.06, "2": 1.27, "3": 1.1, "4": 1.08, "5": 1.27, "6": 1.34}, "thermal_diffusivity_at_300_k_mm2_per_s": 0.604, "by_temperature_w_per_m_k": {"100 K": 0.457, "150 K": 0.719, "200 K": 0.92, "250 K": 1.07, "300 K": 1.19, "400 K": 1.34, "500 K": 1.44, "600 K": 1.51}, "notes_on_the_results": {"cautions": ["In cells 1, 2, 3, 5 and 6, halving or doubling the Gaussian changes the value at 100 K by 11 to 14%."]}}, "minimum_thermal_conductivity": {"method": "Cahill and Pohl's formula, for comparison, with the speeds of sound from Voigt's averages of VASP's r²SCAN+rVV10 elastic constants. For those a learned potential proposed how the ions follow a strain.", "known_error": "For about 75 oxides and nitrides, the value at 300 K was a median 1.0 times the measured one, and 0.7 to 1.6 for eight in ten. Such cells' Young's moduli average about a fifth under the measured ones, so the speeds are probably a tenth low.", "longitudinal_and_transverse_speeds_km_per_s": [8.57, 5.0], "at_300_k_w_per_m_k": 1.4, "at_high_temperature_w_per_m_k": 2.0}, "thermodynamics": {"method": "Our harmonic sums over the same r²SCAN+rVV10 modes of our DFT code, at constant volume.", "known_error": "They weren't checked against measurements. They leave out anharmonicity, expansion, the glass transition and the configurational entropy.", "heat_capacity_j_per_g_k": {"100 K": 0.188, "150 K": 0.34, "200 K": 0.478, "250 K": 0.599, "300 K": 0.702, "400 K": 0.857, "500 K": 0.961, "600 K": 1.03}, "vibrational_entropy_at_300_k_j_per_k_and_mole_of_atoms": 11.1, "zero_point_energy_mev_per_atom": 109.0}, "vibrations": {"method": "Our sums over the same harmonic r²SCAN+rVV10 modes and Allen–Feldman diffusivities of our DFT code, with the cells pooled. A participation ratio is 1 where all atoms share a mode's energy equally.", "known_error": "They weren't checked against measurements. In four cells of various glasses, VASP's wavenumbers agreed within about 5 cm⁻¹ (root mean square). So small a cell describes the lowest band poorly, and overstates a localised mode's participation ratio.", "columns": ["per cent of the modes", "their mean diffusivity in mm²/s", "per cent of the conductivity at 300 K", "their mean participation ratio at Γ", "per cent of the infrared intensity at Γ, by the Born charges of every cell"], "by_wavenumber_per_cm": {"0 to 100": [1.6, 1.802, 8.5, 0.32, 0.0], "100 to 200": [8.7, 0.883, 21.6, 0.46, 0.5], "200 to 300": [11.9, 0.727, 22.5, 0.48, 1.2], "300 to 400": [13.4, 0.613, 19.2, 0.49, 3.4], "400 to 500": [11.8, 0.51, 12.2, 0.46, 6.8], "500 to 600": [7.6, 0.439, 5.7, 0.43, 5.1], "600 to 700": [7.7, 0.371, 4.0, 0.37, 5.7], "700 to 800": [8.8, 0.266, 2.6, 0.32, 12.9], "800 to 900": [8.0, 0.218, 1.5, 0.26, 19.3], "900 to 1000": [7.3, 0.219, 1.0, 0.19, 22.3], "1000 to 1100": [6.8, 0.245, 0.8, 0.19, 13.8], "1100 to 1200": [4.9, 0.244, 0.4, 0.14, 6.7], "1200 to 1300": [1.5, 0.167, 0.1, 0.06, 2.0], "1300 to 1400": [0.2, 0.024, 0.0, 0.02, 0.4]}}, "dielectric_response": {"method": "Perturbation theory in r²SCAN+rVV10 by our DFT code, on a shifted 2×2×2 mesh, with the ions' part from the harmonic modes at Γ. One soft mode can dominate that part in a cell, so these are medians over every cell.", "known_error": "These weren't themselves checked against measurements. In 356 oxide cells both constants were a median 2% above those of a method in VASP, whose static constant erred by about 25% against measured oxides. That one was 1.6 to 1.8 times too high for five of nine films with much La or Zr, and only 0.4 to 0.6 of the four highest measured constants, those of Nb₂O₅, SrTa₂O₆, LaLuO₃ and a bismuth borate.", "electronic_dielectric_constant": 3.33, "static_dielectric_constant": 6.8, "mean_born_charges_e": {"N": -2.26, "O": -1.88, "Si": 3.25}}, "run_times": ["r²SCAN+rVV10 relaxation, perturbation theory with a field and Allen–Feldman sums in our DFT code, 6 runs (99 to 102 atoms): 237 to 476 s each on 16 vCPUs (AMD EPYC, Intel Xeon)."]}